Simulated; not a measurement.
{"formula": "Zr5MnSb2", "space_group": "I4/mcm", "property": "relaxed structure and formation energy", "method": {"name": "r²SCAN", "program": "dft", "known_error": "On magnetic metals in our tests, it missed measured formation enthalpies by 0.08 eV per atom and volumes by 2% on average. Its competing phases and elements may have used any of our builds. Put on one zero, their energies agreed within 0.13 meV per atom in nine of ten, but about one magnetic run in fifty ended in another state."}, "notes": ["A learned potential took the relaxation's first steps, and DFT finished it. No distortion of lower symmetry was looked for, except any that an order of spins or orbitals brings, so the crystal may be unstable against one.", "The values with spin–orbit coupling rest on a further run, with no atom moved and the spins started along c. All the others leave it out.", "The hull is built from a list of measured and predicted phases of these elements, in the same method. Most of those were relaxed by a learned potential and then loosely by DFT, which in a few left the potential's cell as it was.", "In our tests the cohesive energies of 22 transition metals missed by 0.4 eV per atom on average, and a compound carries its elements' errors in proportion.", "The states at the Fermi level are averaged over about 0.1 eV.", "A label such as Zr1 counts that element's sites, in the structure's order.", "The formation energy is relative to ω-Zr (lower in r²SCAN than its usual form), antiferromagnetic δ-Mn (lower in r²SCAN than its usual form) and rhombohedral Sb.", "Our list of phases has no other structure of this formula, so none was compared.", "r²SCAN can give a metal moments that are too large, or that the real one lacks, and can choose the wrong order."], "structure": {"cell": {"a": 11.17, "c": 5.524}, "sites": [["Zr", "4b", 0, 0.5, 0.25], ["Zr", "16k", 0.0767, 0.2123, 0], ["Mn", "4a", 0, 0, 0.25], ["Sb", "8h", 0.1625, 0.6625, 0]], "relaxed_in": "r²SCAN", "before_relaxation": {"source": "a calculated one, made by putting other elements into a structure from the Materials Project or the Crystallography Open Database and relaxing it with the learned potential PET-OMat", "space_group": "I4/mcm", "cell": {"a": 11.047, "c": 5.637}, "sites": [["Zr", "4b", 0, 0.5, 0.25], ["Zr", "16k", 0.0703, 0.2004, 0], ["Mn", "4a", 0, 0, 0.25], ["Sb", "8h", 0.1637, 0.6637, 0]]}}, "values": {"formation_energy_eV_per_atom": -0.597, "energy_above_hull_meV_per_atom": 4, "cohesive_energy_eV_per_atom": 5.19, "band_gap_eV": 0.0, "states_at_fermi_level_per_eV_per_atom": 0.62, "unenhanced_sommerfeld_coefficient_mJ_per_K2_per_mol_of_atoms": 1.47, "density_g_per_cm3": 7.27, "volume_Å3_per_atom": 21.54, "magnetic_order": "antiferromagnetic", "kind_of_order_is_decided_in_this_method": true, "net_moment_μB_per_formula_unit": 0.0, "formation_energy_with_spin_orbit_eV_per_atom": -0.597, "band_gap_with_spin_orbit_eV": 0.0, "states_at_fermi_level_with_spin_orbit_per_eV_per_atom": 0.62, "dimensions_of_bonding": 3, "is_polar": false, "nearest_neighbours_Å": {"Mn–Mn": 2.76, "Zr–Zr": 2.76, "Zr–Mn": 2.87, "Zr–Sb": 2.92}, "neighbours": {"Zr1": "10 Zr (2 at 2.76 and 8 at 3.60 Å) and 4 Sb at 2.92 Å", "Zr2": "2 Mn at 2.87 Å, 4 Sb (1 at 2.97, 1 at 3.02 and 2 at 3.24 Å) and 9 Zr at 3.25 to 3.60 Å", "Mn": "2 Mn at 2.76 Å and 8 Zr at 2.87 Å", "Sb": "10 Zr at 2.92 to 3.24 Å"}, "shortest_distances_of_other_pairs_Å": {"Sb–Sb": 3.91}, "lowest_mixture_of_other_formulas": [{"formula": "Zr10MnSb5", "space_group": "I422", "share_of_atoms": 0.471, "formation_energy_eV_per_atom": -0.714, "structure_is_by_analogy": true}, {"formula": "Zr6MnSb2", "space_group": "P-62m", "share_of_atoms": 0.463, "formation_energy_eV_per_atom": -0.546, "structure_is_by_analogy": true}, {"formula": "ZrMn2", "space_group": "P6_3/mmc", "share_of_atoms": 0.066, "formation_energy_eV_per_atom": -0.171, "structure_is_from": "the Materials Project"}], "energy_above_that_mixture_meV_per_atom": 4}, "notes_on_the_results": {"notes": ["The relaxed crystal is itself among the listed phases, one built by analogy with a form of Hf₅MnSb₂.", "Against the structure on which the magnetic orders were first compared, the lowest one's relaxation shifts atoms by up to 0.04 Å."]}, "run_times": {"relaxation_and_ground_state": ["The learned potential PET-OMat, first guess at the structure, which DFT may not use (16 atoms): 9 s on 4 vCPUs (Intel Xeon).", "r²SCAN single point, 10 runs (spin-polarised): from 18 s (16 atoms, 192 k-points, light settings) to 3.6 min (32 atoms, 160 k-points) on 4 vCPUs, summing to 13 min.", "r²SCAN single point (32 atoms, 96 k-points, spin-polarised, light settings): 53 s on 16 vCPUs (AMD EPYC 9R45).", "r²SCAN relaxation, 2 runs (spin-polarised, 6 steps): 2.1 min (16 atoms, 160 k-points) and 8.5 min (32 atoms, 72 k-points) on 4 vCPUs.", "r²SCAN single point with band energies (32 atoms, 160 k-points, bands at 60 k-points, spin-polarised): 2.0 min on 16 vCPUs (AMD EPYC).", "r²SCAN single point with density of states (32 atoms, 32 k-points, 256-point k-mesh for the density of states, spin-polarised): 5 s on one H100 GPU.", "r²SCAN+SOC single point with density of states (32 atoms, 32 k-points, 256-point k-mesh for the density of states): 3.2 min on 16 vCPUs (AMD EPYC).", "Together these used 3.3 vCPU-hours and 5 s of an H100."]}}